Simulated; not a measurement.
{"series": "Core levels after adsorption of the compounds MI4 on amorphous SiO₂ with 4.1 OH per nm²", "what_changes": "the central atom M", "about": "These values are gathered from the members' own records, and the series may have further members that aren't given here. A pair of members is compared in the methods that have both. The methods disagree on it if two put it in opposite orders, each by more than any stated margin, and it's otherwise too close to tell if one is within that margin. Signs are counted likewise. A percentage is null where the mean size is within the margin. Agreement between methods doesn't show that they're right.", "quantities": [{"quantity": "shift of the named atom's line from the free molecule's, in eV", "methods_and_checks": ["Plane-wave PAW DFT in VASP 6.6.1, as the difference of total energies with and without a core hole, corrected on a surface for the hole's periodic images. Each functional takes the same structure, which r²SCAN+rVV10 in our DFT code relaxed, mostly from a learned potential's proposal. Each element's binding energies are tied to one measured line, so the functionals' agreement on their size shows little, and it's their changes between members that test them. The runs have a frozen core, and on our test molecules r²SCAN's 2p shifts of Al, Si, P and S were on average 6 to 7% larger than all-electron PySCF's, by up to 0.6 eV, and some metals' were off by as large a share or more. A small shift whose initial- and final-state parts nearly cancel can be off by a larger one. A member with unlike atoms of an element gives the sort that its note names. Unless the quantity names an element, that atom can be of another element from one member to the next, as the one that binds comes first. Outside metals each face has its own zero, its vacuum level, so a change of binding energy between faces includes that of their potentials, and spectra wouldn't show it as it stands. Members can differ in their site and coverage, and their own records have the known errors."], "members": [{"member": "SiI4", "note": "2p3/2 of Si in SiI4 (which has no bond to the surface), bonded to 4 I; counted from free SiI4's Si bonded to 4 I; its sort is unchecked against measurements", "r²SCAN": -0.7, "HSE06": -0.7, "PBEsol": -0.75}, {"member": "TiI4", "note": "", "r²SCAN": -0.68, "HSE06": -0.61, "PBEsol": -0.76}, {"member": "HfI4", "note": "4f7/2 of Hf in HfI4, bonded to 4 I, and to 2 O of the surface; counted from free HfI4's Hf bonded to 4 I; its sort is unchecked against measurements", "r²SCAN": -0.95, "HSE06": -0.94, "PBEsol": -1.04}], "agreement": {"margin": 0.1, "all methods": {"on_each_member's_sign": {"agree": 3, "disagree": 0}, "on_each_pair's_order": {"agree": 2, "disagree": 0, "too_close_to_tell": 1}}, "HSE06 against r²SCAN": {"on_each_member's_sign": {"agree": 3, "disagree": 0}, "on_each_pair's_order": {"agree": 2, "disagree": 0, "too_close_to_tell": 1}, "mean_difference": 0.0267, "mean_absolute_difference_as_percent_of_the_mean_size": 3.4, "mean_absolute_difference_in_changes_between_members_as_percent_of_their_mean_size": 25.9}, "PBEsol against r²SCAN": {"on_each_member's_sign": {"agree": 3, "disagree": 0}, "on_each_pair's_order": {"agree": 2, "disagree": 0, "too_close_to_tell": 1}, "mean_difference": -0.0733, "mean_absolute_difference_as_percent_of_the_mean_size": 9.4, "mean_absolute_difference_in_changes_between_members_as_percent_of_their_mean_size": 14.8}}}, {"quantity": "I 3d5/2 binding energy from the clean face's vacuum level, in eV", "methods_and_checks": ["Plane-wave PAW DFT in VASP 6.6.1, as the difference of total energies with and without a core hole, corrected on a surface for the hole's periodic images. Each functional takes the same structure, which r²SCAN+rVV10 in our DFT code relaxed, mostly from a learned potential's proposal. Each element's binding energies are tied to one measured line, so the functionals' agreement on their size shows little, and it's their changes between members that test them. The runs have a frozen core, and on our test molecules r²SCAN's 2p shifts of Al, Si, P and S were on average 6 to 7% larger than all-electron PySCF's, by up to 0.6 eV, and some metals' were off by as large a share or more. A small shift whose initial- and final-state parts nearly cancel can be off by a larger one. A member with unlike atoms of an element gives the sort that its note names. Unless the quantity names an element, that atom can be of another element from one member to the next, as the one that binds comes first. Outside metals each face has its own zero, its vacuum level, so a change of binding energy between faces includes that of their potentials, and spectra wouldn't show it as it stands. Members can differ in their site and coverage, and their own records have the known errors."], "members": [{"member": "SiI4", "note": "3d5/2 of I in SiI4 (which has no bond to the surface), bonded to Si; its sort is unchecked against measurements", "r²SCAN": 625.85, "HSE06": 625.86, "PBEsol": 625.81}, {"member": "TiI4", "note": "", "r²SCAN": 624.44, "HSE06": 624.49, "PBEsol": 624.45}, {"member": "HfI4", "note": "3d5/2 of I in HfI4, bonded to Hf; the mean of 2 at 624.20 and 2 at 624.72 in r²SCAN; its sort is unchecked against measurements", "r²SCAN": 624.46, "HSE06": 624.49, "PBEsol": 624.47}], "agreement": {"margin": 0.1, "all methods": {"on_each_member's_sign": {"agree": 3, "disagree": 0}, "on_each_pair's_order": {"agree": 2, "disagree": 0, "too_close_to_tell": 1}}, "HSE06 against r²SCAN": {"on_each_member's_sign": {"agree": 3, "disagree": 0}, "on_each_pair's_order": {"agree": 2, "disagree": 0, "too_close_to_tell": 1}, "mean_difference": 0.03, "mean_absolute_difference_as_percent_of_the_mean_size": 0.0, "mean_absolute_difference_in_changes_between_members_as_percent_of_their_mean_size": 2.8}, "PBEsol against r²SCAN": {"on_each_member's_sign": {"agree": 3, "disagree": 0}, "on_each_pair's_order": {"agree": 2, "disagree": 0, "too_close_to_tell": 1}, "mean_difference": -0.00667, "mean_absolute_difference_as_percent_of_the_mean_size": 0.0, "mean_absolute_difference_in_changes_between_members_as_percent_of_their_mean_size": 3.5}}}, {"quantity": "shift from the substrate's own line, of a surface atom that the species has changed, in eV", "methods_and_checks": ["Plane-wave PAW DFT in VASP 6.6.1, as the difference of total energies with and without a core hole, corrected on a surface for the hole's periodic images. Each functional takes the same structure, which r²SCAN+rVV10 in our DFT code relaxed, mostly from a learned potential's proposal. Each element's binding energies are tied to one measured line, so the functionals' agreement on their size shows little, and it's their changes between members that test them. The runs have a frozen core, and on our test molecules r²SCAN's 2p shifts of Al, Si, P and S were on average 6 to 7% larger than all-electron PySCF's, by up to 0.6 eV, and some metals' were off by as large a share or more. A small shift whose initial- and final-state parts nearly cancel can be off by a larger one. A member with unlike atoms of an element gives the sort that its note names. Unless the quantity names an element, that atom can be of another element from one member to the next, as the one that binds comes first. Outside metals each face has its own zero, its vacuum level, so a change of binding energy between faces includes that of their potentials, and spectra wouldn't show it as it stands. Members can differ in their site and coverage, and their own records have the known errors."], "members": [{"member": "TiI4", "note": "1s of surface O bonded to H and Si, and to Ti of the species; its sort is unchecked against measurements", "r²SCAN": 0.13, "HSE06": 0.19, "PBEsol": 0.08}, {"member": "HfI4", "note": "1s of surface O bonded to H and Si, and to Hf of the species; its sort is unchecked against measurements", "r²SCAN": 0.37, "HSE06": 0.41, "PBEsol": 0.31}], "agreement": {"margin": 0.1, "all methods": {"on_each_member's_sign": {"agree": 1, "disagree": 0, "too_close_to_tell": 1}, "on_each_pair's_order": {"agree": 1, "disagree": 0}}, "HSE06 against r²SCAN": {"on_each_member's_sign": {"agree": 2, "disagree": 0}, "on_each_pair's_order": {"agree": 1, "disagree": 0}, "mean_difference": 0.05, "mean_absolute_difference_as_percent_of_the_mean_size": 20.0, "mean_absolute_difference_in_changes_between_members_as_percent_of_their_mean_size": 8.3}, "PBEsol against r²SCAN": {"on_each_member's_sign": {"agree": 1, "disagree": 0, "too_close_to_tell": 1}, "on_each_pair's_order": {"agree": 1, "disagree": 0}, "mean_difference": -0.055, "mean_absolute_difference_as_percent_of_the_mean_size": 22.0, "mean_absolute_difference_in_changes_between_members_as_percent_of_their_mean_size": 4.2}}}]}